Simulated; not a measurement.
{"formula": "Sc8C3Se2", "space_group": "C2/m", "property": "plasma frequency and Fermi velocity", "method": {"name": "r²SCAN", "program": "The DFT code and BoltzTraP2 26.3.1", "known_error": "In our tests on 28 metals, its plasma frequencies missed the measured ones by 13% in the median and were mostly too high, most of all in the magnets Fe and FeSn, at 1.7 and 2.6 times the measured."}, "notes": ["BoltzTraP2 interpolated the bands from 687 irreducible k-points. The sums over the Fermi surface are at 300 K, without spin–orbit coupling. The plasma frequency is Drude's, unscreened. All electrons are taken to have one mean free path λ, which isn't calculated. Correlations that make electrons heavier are left out.", "These are the figures of the magnetic order that is given, and can change much with that order."], "caution": "The crystal's structure or ground state is in some doubt; see the notes after the results.", "structure": {"cell": {"a": 12.713, "b": 6.937, "c": 5.894, "beta": 108.94}, "sites": [["Sc", "4i", 0.1014, 0, 0.7434], ["Sc", "4i", 0.3963, 0, 0.2736], ["Sc", "8j", 0.1008, 0.2369, 0.2409], ["C", "2a", 0, 0, 0], ["C", "4h", 0, 0.2544, 0.5], ["Se", "4i", 0.2529, 0, 0.5161]], "relaxed_in": "r²SCAN", "starting_structure": "a calculated one from the Alexandria database"}, "values": {"plasma_frequency_eV": 2.14, "rms_fermi_velocity_1e5_m_per_s": 2.28, "resistivity_times_mean_free_path_1e-16_ohm_m2": 26.0, "lowest_plasma_frequency_eV": 2.0, "highest_plasma_frequency_eV": 2.26, "resistivity_times_mean_free_path_along_best_axis_1e-16_ohm_m2": 24.3, "resistivity_times_mean_free_path_along_worst_axis_1e-16_ohm_m2": 28.5, "spin_polarisation_of_current_percent": 11}, "ground_state": {"method": "r²SCAN", "program": "dft", "energy_above_hull_meV_per_atom": 52, "magnetic_order": "ferromagnetic", "kind_of_order_is_decided_in_this_method": false}, "notes_on_the_results": {"notes": ["The plasma frequency is 2.26 eV along b, 2.16 at 9° from [10−1] and 2.00 at 30° from the normal to the ab plane, with a root mean square of 2.14.", "The resistivity times λ is 24.3 × 10⁻¹⁶ Ω m² along b, 25.7 along [10−1] and 28.5 at 20° from the normal to the ab plane, with a harmonic mean of 26.0.", "The mean plasma frequency is 1.60 eV for the majority spin and 1.43 eV for the minority spin, which add in squares. In these sums the two spins have 0.35 and 0.30 states per eV and atom, with root-mean-square velocities of 2.31 and 2.24 × 10⁵ m/s. With one relaxation time, the current's spin polarisation is 11%, in favour of the majority spin.", "The remaining notes are on the crystal's structure and ground state.", "The magnetic order is undecided, since a rougher run with opposed spins, which are slight within the atomic spheres, ended near or below parallel spins and wasn't followed up. DFT often gives a metal weak moments that the real one lacks, so this one's may not be real."]}, "run_times": {"this_property": ["r²SCAN single point with band energies, 5 runs (13 atoms, 384 k-points, spin-polarised): from 45 s (bands at 95 k-points) to 95 s (bands at 320 k-points) on 16 vCPUs (AMD EPYC), summing to 6.6 min.", "BoltzTraP2, band interpolation and Boltzmann transport, 3 runs (13 atoms, 12 bands): from 3 s (95 irreducible k-points) to 6 s (687 irreducible k-points) on 4 vCPUs (AMD EPYC), summing to 13 s.", "Together these used 1.8 vCPU-hours."]}}